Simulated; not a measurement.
{"material": "amorphous SiO₂/largely crystalline HfO₂ with an oxide layer of 50% La and 50% Pm", "family": "dipole layers between amorphous silica and largely crystalline hafnia", "design": {"dopant": "La", "codopant": "Pm", "share": 50}, "added_cations_1e14_per_cm2": {"La": 3.63, "Pm": 3.63}, "method": "Learned potentials made this structure. NEP89 quenched the two films, and PET-MAD relaxed them, and then, with every mass set to 25 u, melted the middle of the stack at 5000 K, held it at 3200 K for 4.5 ps, cooled it to 1400 K in 9 ps and then to 100 K, and relaxed it. r²SCAN in our DFT code at 500 eV (PAW, Γ point, dipole correction) then relaxed it for up to 12 steps, towards 0.12 eV/Å. Atoms tagged 0 stayed where the potentials put them, and those tagged 2 moved as one body. The undoped stacks' and crystalline oxides' values were calculated beforehand in our DFT code, with the same PAW files. A threshold shift is the vacuum step of a blank, which is the same stack with a layer of HfO₂, less this stack's. The learned potential is poor for open 4f shells, so it melted La in place of Pm, and only the DFT relaxation tells the two apart. There Pm is trivalent, with its 4f electrons held in the core, so their levels are left out of the gap.", "check_against_measurements": "This method missed its check: for six elements, differences between mean shifts were 0.32 V off, where 0.25 was allowed and predicting no change gives 0.44. That supports a large change's direction, and not its size. The other quantities are unchecked. No measured shift was compared for Pm.", "limits": "There is no silicon channel, gate metal or fixed charge, and the layer was put at the interface by hand. The potentials have no explicit long-range electrostatics. PET-MAD's energies favour large dipoles more than r²SCAN's do, so it probably exaggerates differences between layers. The slab's free faces can set its gap. The melt's height is fixed by an assumed volume for each oxide, which the added thickness mostly repeats.", "note": "This is one small glass. Its step scatters from glass to glass by 0.6 to 1.2 V, depending on the layer, so only the mean of many is a prediction. A state's shares are as our DFT code divides it among the atoms, and another division would give other shares.", "caution": "Some of these results are doubtful; see the notes after them.", "zero_of_the_shifts": "The blank only adds HfO₂ to HfO₂, which should shift nothing, yet its vacuum step lies 0.26 ± 0.05 V from that of the stack with no layer, for an unknown cause. So the zero of these shifts is unsure by about that much, and those from the blank were mostly more negative than the measured ones.", "threshold_shift_of_all_cells_V": {"mean": -0.675, "standard_error": 0.064, "cells": 128, "mean_from_the_stack_with_no_layer": -0.411}, "r2SCAN": {"vacuum_step_hafnia_less_silica_eV": -1.409, "slab_gap_eV": 3.919, "highest_filled_state_shares": {"Si": 0.0, "O": 0.95, "Hf": 0.01, "La": 0.01, "Pm": 0.03}, "lowest_empty_state_shares": {"Si": 0.0, "O": 0.4, "Hf": 0.6, "La": 0.0, "Pm": 0.0}, "threshold_shift_V": -0.612, "largest_force_left_eV_per_angstrom": 0.101, "dopants": {"La": {"effective_coordination_number": 5.0, "oxygen_bond_angstrom": 2.399, "share_of_its_oxygens_on_Si": 0.33, "share_of_its_oxygens_on_Hf": 0.61}, "Pm": {"effective_coordination_number": 5.17, "oxygen_bond_angstrom": 2.364, "share_of_its_oxygens_on_Si": 0.44, "share_of_its_oxygens_on_Hf": 0.5}}, "Si_O_Si_bridges": 42, "oxygens_on_one_Si": 12, "O_O_bonds": 0}, "structure_from_the_learned_potentials": {"cell_angstrom": [10.5, 10.5, 29.0], "elements": "Si O O Si O O Si O O O O O O O O O O O Si Si O Si O O O O Si Si O O Si O O Si Si O Si O Si Si O O O O Si Si O O O O O O O Si Si O O O Si Si Si O O Si O O O Si O O O Si O Hf Hf O Hf O O O Hf O O Hf O O O O O O Hf Hf Hf O O O O Hf O Hf Hf O O Hf Hf O O Hf O Hf Hf O Hf O Hf O Hf O O O O O Hf O O Hf O O O Hf O O O O O O O O O O O Hf O Hf O O La O Pm Pm Pm O La O O La La O O O O O Pm O", "tags": "11011001011100100110111101100100010001010000011110010010001101101000101011122212211221222112121122221112122112222112111122112212112121122122111211111111111111111111", "positions_angstrom": [[0.899, 2.406, 16.874], [3.476, 6.525, 9.668], [6.627, 9.704, 5.18], [7.095, 10.379, 11.405], [8.008, 1.218, 11.497], [6.718, 4.893, 7.374], [4.509, 2.993, 8.087], [5.88, 2.937, 8.96], [7.6, 8.615, 7.472], [0.221, 0.887, 11.978], [6.814, 4.113, 13.929], [9.181, 9.221, 9.619], [5.556, 5.339, 5.037], [1.045, 4.351, 5.698], [4.069, 9.771, 9.645], [8.348, 3.036, 8.037], [1.243, 9.675, 5.311], [7.573, 4.704, 9.926], [0.306, 6.158, 10.9], [0.204, 8.68, 6.087], [5.478, 0.236, 11.808], [7.702, 6.068, 10.768], [2.863, 0.416, 11.718], [0.475, 7.358, 9.813], [4.457, 6.346, 7.156], [7.658, 9.299, 12.42], [4.128, 9.949, 11.225], [7.862, 9.688, 6.257], [9.864, 2.401, 6.0], [0.742, 4.755, 10.155], [4.021, 10.445, 8.197], [7.293, 3.114, 5.589], [2.915, 6.08, 5.064], [0.654, 3.225, 9.635], [3.371, 5.82, 8.219], [4.822, 3.277, 6.508], [7.117, 3.914, 8.618], [7.602, 6.452, 14.454], [1.555, 5.878, 5.953], [9.439, 1.961, 11.703], [3.652, 4.265, 8.637], [3.831, 10.454, 5.076], [1.917, 5.953, 7.534], [3.85, 1.557, 8.286], [6.113, 4.17, 6.035], [1.452, 0.722, 10.922], [7.398, 7.282, 9.75], [4.136, 8.662, 12.183], [6.824, 9.864, 9.86], [1.891, 1.73, 5.929], [5.171, 9.845, 7.215], [1.76, 2.192, 10.289], [8.015, 0.734, 6.746], [0.844, 2.901, 6.434], [6.437, 5.641, 13.593], [9.223, 9.119, 5.579], [2.683, 10.059, 7.361], [0.941, 3.118, 8.047], [0.206, 8.844, 9.278], [7.721, 8.733, 9.109], [2.395, 0.167, 5.874], [2.7, 4.276, 13.54], [9.512, 2.992, 12.908], [8.362, 2.306, 6.566], [1.164, 9.984, 9.936], [4.749, 7.971, 5.158], [0.517, 7.113, 5.696], [4.431, 6.442, 5.542], [1.244, 6.429, 12.153], [0.293, 8.938, 7.694], [9.779, 2.601, 10.232], [5.069, 9.499, 5.616], [7.874, 8.473, 17.177], [6.184, 1.99, 19.76], [8.924, 7.351, 18.59], [3.651, 9.133, 22.144], [4.769, 7.385, 22.433], [6.134, 0.382, 23.905], [10.16, 5.686, 18.301], [3.65, 5.639, 22.144], [4.766, 0.384, 22.43], [10.105, 9.061, 18.318], [5.208, 8.628, 18.163], [7.432, 9.128, 23.533], [3.651, 2.136, 22.142], [0.643, 3.772, 16.036], [8.902, 5.631, 22.144], [6.178, 2.128, 21.946], [8.576, 0.378, 23.955], [7.606, 5.781, 18.146], [8.513, 10.398, 17.311], [2.184, 9.132, 23.537], [1.126, 5.596, 19.814], [3.327, 3.886, 23.956], [2.269, 3.864, 20.083], [5.024, 3.915, 20.274], [8.576, 3.876, 23.954], [4.766, 3.887, 22.43], [8.581, 7.38, 23.961], [7.429, 2.127, 23.531], [3.552, 7.428, 18.585], [7.472, 7.559, 19.937], [7.4, 0.284, 19.214], [2.181, 2.134, 23.532], [6.276, 5.634, 19.787], [0.885, 3.884, 23.906], [8.903, 9.128, 22.144], [0.961, 9.021, 19.819], [4.936, 5.664, 18.3], [10.02, 7.38, 22.436], [10.016, 3.879, 22.431], [0.932, 9.123, 21.953], [7.431, 5.629, 23.533], [0.302, 0.429, 20.252], [6.161, 9.179, 19.79], [3.333, 7.386, 23.963], [0.906, 2.325, 19.824], [2.383, 5.603, 18.188], [3.74, 3.864, 16.379], [7.476, 3.612, 19.536], [6.18, 9.126, 21.949], [6.139, 7.38, 23.907], [3.691, 3.901, 18.43], [2.045, 2.454, 18.077], [6.135, 3.883, 23.905], [2.181, 5.635, 23.536], [5.031, 0.35, 20.34], [0.928, 2.128, 21.948], [10.192, 7.358, 20.289], [4.773, 9.9, 13.943], [6.179, 5.63, 21.948], [8.216, 3.756, 16.401], [0.929, 5.628, 21.951], [10.166, 3.852, 20.188], [3.443, 7.38, 16.511], [3.327, 0.386, 23.955], [8.901, 2.127, 22.141], [2.19, 7.3, 20.122], [0.89, 7.379, 23.912], [0.885, 0.384, 23.906], [2.993, 9.742, 14.601], [8.875, 4.08, 18.206], [4.947, 7.319, 20.318], [10.017, 0.378, 22.431], [4.718, 1.365, 14.319], [7.243, 0.982, 16.422], [5.869, 7.214, 16.311], [5.138, 2.417, 18.166], [1.42, 9.184, 16.145], [3.497, 6.192, 11.918], [8.739, 8.534, 14.331], [2.361, 9.155, 18.413], [9.23, 4.537, 14.527], [4.976, 6.153, 14.043], [0.274, 7.237, 15.226], [2.552, 2.148, 14.011], [5.955, 2.727, 15.813], [10.103, 2.195, 17.959], [9.656, 10.048, 15.718], [6.606, 6.012, 11.974], [9.215, 6.127, 11.39], [6.14, 8.976, 14.926], [2.301, 5.58, 15.528], [1.33, 1.247, 15.87]]}, "structure_after_r2SCAN": {"cell_angstrom": [10.5, 10.5, 29.0], "elements": "Si O O Si O O Si O O O O O O O O O O O Si Si O Si O O O O Si Si O O Si O O Si Si O Si O Si Si O O O O Si Si O O O O O O O Si Si O O O Si Si Si O O Si O O O Si O O O Si O Hf Hf O Hf O O O Hf O O Hf O O O O O O Hf Hf Hf O O O O Hf O Hf Hf O O Hf Hf O O Hf O Hf Hf O Hf O Hf O Hf O O O O O Hf O O Hf O O O Hf O O O O O O O O O O O Hf O Hf O O La O Pm Pm Pm O La O O La La O O O O O Pm O", "tags": "11011001011100100110111101100100010001010000011110010010001101101000101011122212211221222112121122221112122112222112111122112212112121122122111211111111111111111111", "positions_angstrom": [[0.666, 2.365, 16.615], [3.457, 6.529, 9.66], [6.627, 9.704, 5.18], [7.091, 10.353, 11.382], [7.976, 1.214, 11.508], [6.718, 4.893, 7.374], [4.509, 2.993, 8.087], [5.881, 2.937, 8.956], [7.6, 8.615, 7.472], [0.206, 0.842, 11.929], [6.726, 4.118, 13.648], [9.177, 9.325, 9.591], [5.556, 5.339, 5.037], [1.045, 4.351, 5.698], [4.068, 9.732, 9.615], [8.348, 3.036, 8.037], [1.243, 9.675, 5.311], [7.58, 4.704, 9.916], [0.271, 6.176, 10.871], [0.204, 8.68, 6.087], [5.47, 0.183, 11.796], [7.707, 6.089, 10.717], [2.876, 0.425, 11.669], [0.347, 7.334, 9.736], [4.457, 6.346, 7.156], [7.721, 9.232, 12.303], [4.115, 9.931, 11.182], [7.862, 9.688, 6.257], [9.864, 2.401, 6.0], [0.706, 4.749, 10.173], [4.021, 10.445, 8.197], [7.293, 3.114, 5.589], [2.915, 6.08, 5.064], [0.635, 3.224, 9.632], [3.371, 5.82, 8.219], [4.822, 3.277, 6.508], [7.117, 3.914, 8.618], [7.428, 6.445, 14.368], [1.555, 5.878, 5.953], [9.433, 1.92, 11.662], [3.652, 4.265, 8.637], [3.831, 10.454, 5.076], [1.917, 5.953, 7.534], [3.85, 1.557, 8.286], [6.113, 4.17, 6.035], [1.454, 0.706, 10.893], [7.486, 7.292, 9.683], [4.044, 8.647, 12.135], [6.8, 9.878, 9.828], [1.891, 1.73, 5.929], [5.171, 9.845, 7.215], [1.745, 2.198, 10.299], [8.015, 0.734, 6.746], [0.844, 2.901, 6.434], [6.332, 5.656, 13.414], [9.223, 9.119, 5.579], [2.683, 10.059, 7.361], [0.941, 3.118, 8.047], [0.18, 8.857, 9.27], [7.735, 8.77, 9.095], [2.395, 0.167, 5.874], [2.505, 4.472, 13.376], [9.584, 2.964, 12.853], [8.362, 2.306, 6.566], [1.192, 9.951, 9.922], [4.749, 7.971, 5.158], [0.517, 7.113, 5.696], [4.431, 6.442, 5.542], [1.215, 6.582, 12.076], [0.293, 8.938, 7.694], [9.76, 2.564, 10.194], [5.069, 9.499, 5.616], [7.638, 8.484, 16.839], [5.875, 2.002, 19.471], [8.618, 7.369, 18.299], [3.329, 9.149, 21.854], [4.446, 7.4, 22.142], [5.811, 0.397, 23.615], [9.862, 5.702, 18.007], [3.327, 5.654, 21.854], [4.444, 0.399, 22.14], [9.782, 9.087, 18.065], [4.892, 8.665, 17.881], [7.11, 9.143, 23.243], [3.329, 2.151, 21.852], [0.523, 3.728, 15.732], [8.579, 5.646, 21.854], [5.855, 2.143, 21.656], [8.254, 0.393, 23.665], [7.301, 5.775, 17.926], [8.268, 10.449, 17.046], [1.861, 9.147, 23.247], [0.822, 5.622, 19.524], [3.005, 3.901, 23.666], [1.959, 3.898, 19.808], [4.701, 3.945, 19.983], [8.254, 3.892, 23.664], [4.444, 3.902, 22.14], [8.258, 7.395, 23.671], [7.106, 2.142, 23.241], [3.228, 7.464, 18.286], [7.158, 7.62, 19.628], [7.079, 0.304, 18.928], [1.858, 2.149, 23.242], [5.936, 5.67, 19.508], [0.562, 3.9, 23.616], [8.58, 9.143, 21.853], [0.639, 9.041, 19.529], [4.63, 5.701, 18.009], [9.698, 7.395, 22.146], [9.694, 3.894, 22.141], [0.609, 9.138, 21.663], [7.109, 5.644, 23.243], [-0.016, 0.448, 19.968], [5.84, 9.219, 19.504], [3.01, 7.402, 23.673], [0.62, 2.34, 19.547], [2.074, 5.625, 17.897], [3.465, 3.912, 16.1], [7.176, 3.586, 19.287], [5.857, 9.141, 21.659], [5.817, 7.395, 23.616], [3.397, 3.916, 18.138], [1.796, 2.44, 17.826], [5.812, 3.898, 23.614], [1.858, 5.65, 23.246], [4.697, 0.376, 20.052], [0.605, 2.143, 21.658], [9.879, 7.365, 20.0], [4.566, 10.002, 13.872], [5.856, 5.645, 21.658], [8.032, 3.788, 16.161], [0.606, 5.643, 21.66], [9.861, 3.859, 19.894], [3.135, 7.391, 16.226], [3.004, 0.401, 23.665], [8.578, 2.142, 21.85], [1.88, 7.326, 19.836], [0.567, 7.394, 23.621], [0.563, 0.399, 23.616], [2.816, 9.713, 14.506], [8.582, 4.095, 17.994], [4.626, 7.343, 20.028], [9.694, 0.394, 22.141], [4.475, 1.475, 14.18], [6.991, 1.012, 16.149], [5.591, 7.236, 16.062], [4.863, 2.461, 17.873], [1.152, 9.214, 15.882], [3.405, 6.321, 11.89], [8.483, 8.504, 14.287], [2.015, 9.162, 18.089], [9.115, 4.602, 14.326], [4.855, 6.116, 13.857], [0.025, 7.25, 15.041], [2.325, 2.351, 13.88], [5.769, 2.823, 15.563], [9.847, 2.202, 17.668], [9.451, 10.093, 15.509], [6.54, 6.12, 11.844], [9.192, 6.09, 11.409], [5.986, 9.006, 14.708], [2.015, 5.631, 15.357], [1.106, 1.188, 15.645]]}, "notes_on_the_results": {"known_limit": "Where our DFT code holds a lanthanide's 4f shell in the core, it uses pslibrary's PAW files with an added f projector. That projector was set by agreement with VASP, so a repeat in VASP isn't wholly independent. "}, "run_times": ["melt and quench of 2 cells with the learned potential PET-MAD, 64 runs (164 atoms): 2,078 to 4,706 s each on 4 vCPUs (AMD EPYC, Intel Xeon).", "r²SCAN relaxation in our DFT code, 128 runs (164 atoms): 149 to 1,070 s each on 16 vCPUs (AMD EPYC, Intel Xeon).", "HSE06 single point in our DFT code, 4 runs (164 atoms): 526 to 915 s each on 16 vCPUs (AMD EPYC, Intel Xeon)."]}